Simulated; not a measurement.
{"material": "amorphous Sb₃₈Te₆₂", "family": "selector and phase-change alloys", "design": {"base": "Sb", "second": "Te", "second_percent": 62, "third": null, "third_percent": 0, "fourth": null, "fourth_percent": 0}, "nominal_atomic_percent": {"Sb": 38.0, "Te": 62.0}, "method": "One cell of this glass, which learned potentials quenched from the melt and DFT then relaxed. One cell's values scatter about the glass's. The melts were cooled under a load, which was chosen to bring six trial glasses near their measured densities. So fast a quench leaves more disorder than a real glass has, and the composition may really crystallise or unmix. The cells were relaxed in r²SCAN+rVV10 at one k-point, without spin, first by VASP and then more tightly by our DFT code, which moved this cell's atoms by up to 0.54 Å. The density, the neighbours, the spectrum and HSE06's levels are our DFT code's, of the cells as it left them. The moduli, the formation energy and any dielectric constant are VASP's, of the cells as VASP had left them. A cell counts as relaxed if no force is over 0.15 eV/Å. A learned potential proposes how the ions follow a strain or a field, and directions in which it slides are pinned. That can leave one cell's modulus a fifth too high. The moduli are Voigt's averages, an upper bound. Neighbours are counted within 0.4 Å of the sum of their covalent radii but not across four-membered rings, and their means are over the atoms. The mean bond length averages each kind of bond's median. The formation energy is from the elements' crystals and molecules, whose runs had their own cutoff and k-meshes, with no correction. The electrons' responses are plain r²SCAN's. The spectrum is our DFT code's, of independent electrons on a 2×2×2 mesh, with the empty bands raised by HSE06's shift. Tauc's line is fitted where α is 100,000 to 400,000 per cm. The index is at 1550 nm, from that spectrum alone. The index leaves out the defects' absorption, below the Tauc gap or under 0.25 eV in r²SCAN. From that cut up to the foot of the range of Tauc's fit, or to 0.2 eV above the cut if that is higher, ε₂ is capped by a curve of Tauc's form, (1 − cut/E)², which is scaled to meet the spectrum there, so that ε₂ falls to zero with no step. That shape is a choice. The cut, and the share of ε₂ that the cap keeps, are the whole glass's. A nearly gapless cell's index can be a fifth from the others'. In plain r²SCAN this cell's gap is 0.56 eV at Γ, but 0.42 eV on the spectrum's mesh, so a gap at Γ overstates its band gap.", "check_against_measurements": {"summary": "Against measurements on chalcogenide films and glasses, this method's mean error, and its root-mean-square error in a change, were: density 3% low and 4% (32 cases, and 1 with no value); Young's modulus 14% low and 20% (32 cases); index 7% high and 11% (18 cases); dielectric constant κ 4% high and 24% (8 cases, and 2 with no value); Tauc gap 22% low and 29% (27 cases). Over amorphous materials of all sorts, they were 1% high and 2% for 50 bond lengths, and 1% high and 13% for 53 coordination numbers. Between like materials the Tauc gap did no better than predicting no change. There were too few cases to judge dielectric constant κ. No formation energy or thermal conductivity was compared. The check didn't have the cap on the spectrum, or our DFT code's relaxation, spectra and levels, so the errors with those are untested.", "properties": {"density": {"bar": "met", "least_change_taken_as_resolved": "10%"}, "Young's modulus": {"bar": "missed, with an error in a change of 20%, against a bar of 13% and 44% for predicting no change", "least_change_taken_as_resolved": "22%"}, "refractive index": {"bar": "missed, with an error in a change of 11%, against a bar of 3.5% and 22% for predicting no change", "least_change_taken_as_resolved": "13%"}, "mean bond length": {"bar": "missed, with an error in a change of 2.7% among films, against a bar of 2% and 22% for predicting no change", "least_change_taken_as_resolved": "4%"}, "mean coordination number": {"bar": "missed, with an error in a change of 13% (15% among films), against a bar of 10% and 69% for predicting no change", "least_change_taken_as_resolved": "17%"}}, "failed": {"Tauc gap, between like materials": "an error in a change of 29%, against a bar of 9% and 24% for predicting no change"}}, "atoms_in_the_cell": {"Sb": 38, "Te": 62}, "density_g_per_cm3": 5.965, "youngs_modulus_gpa": null, "mean_coordination": 2.64, "mean_bond_length_angstrom": 2.896, "formation_energy_ev_per_atom": -0.004, "refractive_index": 5.255, "tauc_gap_ev": 0.665, "bulk_modulus_gpa": null, "shear_modulus_gpa": null, "hse06_gap_between_levels_at_gamma_ev": 0.785, "failures": ["It gave no response to a field. As VASP had left it, its gap in r²SCAN is under 0.25 eV, which is too narrow for a finite field."], "structure_from_the_learned_potential": {"cubic_cell_side_angstrom": 14.993, "positions_angstrom": {"Sb": [[11.403, 3.62, 1.127], [14.68, 9.833, 2.311], [8.665, 10.47, 8.77], [9.162, 14.64, 0.242], [11.59, 2.854, 12.354], [10.168, 10.591, 6.24], [1.227, 5.761, 7.528], [6.729, 7.478, 6.982], [12.118, 8.748, 10.174], [5.685, 3.67, 5.087], [5.648, 12.305, 14.577], [11.724, 9.899, 14.428], [1.917, 4.073, 3.685], [4.04, 11.647, 3.075], [12.703, 4.088, 8.346], [5.097, 6.919, 2.735], [0.375, 0.502, 12.945], [8.281, 6.505, 0.239], [13.552, 12.864, 5.581], [1.566, 6.513, 0.323], [4.066, 2.763, 12.401], [5.118, 9.82, 9.892], [9.275, 14.55, 4.296], [5.976, 11.863, 6.859], [1.73, 1.879, 8.766], [1.77, 10.491, 6.432], [5.219, 9.356, 14.047], [12.716, 14.757, 9.304], [2.779, 14.5, 5.842], [0.629, 0.251, 2.146], [9.292, 5.355, 4.482], [0.874, 10.642, 10.096], [7.557, 0.763, 13.017], [11.744, 13.669, 13.223], [5.427, 14.879, 9.568], [13.113, 4.77, 4.26], [0.527, 4.66, 11.871], [7.6, 6.895, 11.37]], "Te": [[10.248, 0.124, 11.298], [11.136, 6.219, 2.362], [1.432, 12.469, 3.679], [3.667, 4.77, 1.368], [3.024, 8.718, 1.339], [9.139, 7.577, 8.65], [11.649, 13.019, 2.722], [2.404, 8.701, 8.582], [3.053, 1.205, 3.29], [5.98, 5.991, 13.668], [3.971, 5.977, 5.431], [2.371, 6.711, 12.643], [12.36, 9.382, 3.884], [11.644, 1.639, 6.944], [13.633, 8.052, 0.383], [11.697, 6.096, 6.419], [14.768, 3.109, 1.989], [14.593, 8.414, 6.057], [8.481, 11.955, 14.76], [9.279, 2.064, 8.349], [7.367, 4.734, 7.106], [14.024, 2.079, 10.512], [7.073, 4.567, 2.662], [8.202, 11.799, 4.523], [10.442, 10.389, 2.012], [13.934, 13.075, 11.457], [10.551, 2.616, 3.637], [5.265, 1.485, 14.586], [5.15, 6.981, 9.909], [13.001, 0.798, 14.666], [13.086, 5.256, 13.246], [10.175, 7.643, 13.357], [8.244, 8.118, 4.611], [4.228, 1.561, 7.271], [6.49, 13.241, 11.972], [0.102, 3.345, 6.318], [3.222, 10.793, 11.806], [1.66, 2.884, 14.105], [14.311, 6.264, 9.587], [13.289, 10.15, 7.973], [14.363, 9.093, 11.91], [2.877, 0.486, 11.074], [0.079, 13.932, 7.78], [10.37, 4.289, 10.174], [5.306, 13.713, 4.733], [6.598, 2.359, 10.385], [10.788, 11.239, 10.492], [9.279, 3.451, 14.201], [0.307, 6.61, 3.626], [7.299, 9.671, 11.909], [11.027, 13.263, 6.862], [3.479, 12.623, 8.147], [2.922, 4.368, 9.423], [13.84, 12.184, 0.846], [13.364, 0.266, 4.069], [7.051, 8.939, 1.225], [2.417, 13.965, 14.614], [4.091, 9.602, 5.043], [7.569, 1.099, 6.029], [1.241, 11.5, 14.297], [7.355, 0.242, 2.255], [7.791, 13.501, 8.345]]}}, "structure_relaxed_by_dft": {"cubic_cell_side_angstrom": 15.169, "positions_angstrom": {"Sb": [[11.756, 3.82, 1.086], [14.778, 9.852, 2.277], [8.92, 10.576, 9.062], [9.178, 14.815, 0.267], [11.797, 3.087, 12.42], [10.38, 10.703, 6.489], [1.263, 5.777, 7.621], [6.863, 7.513, 7.18], [12.432, 8.897, 10.332], [5.834, 3.787, 5.446], [5.736, 12.471, 14.702], [11.686, 10.154, 14.784], [2.085, 4.262, 3.585], [3.852, 11.642, 2.982], [12.754, 4.164, 8.5], [5.803, 7.07, 3.216], [0.38, 0.696, 13.159], [8.534, 6.477, 0.193], [13.788, 13.057, 5.784], [1.626, 6.996, 0.215], [4.121, 2.661, 12.601], [5.333, 9.949, 10.006], [9.332, 14.462, 4.398], [5.757, 11.785, 6.916], [1.862, 1.911, 8.913], [1.632, 10.39, 6.368], [5.261, 9.513, 14.22], [12.777, 0.03, 9.372], [2.731, 14.616, 5.806], [0.696, 0.281, 2.206], [9.535, 4.995, 4.479], [1.091, 10.701, 10.129], [7.602, 0.781, 13.228], [11.853, 14.024, 13.588], [5.399, 14.879, 9.62], [13.433, 4.737, 4.345], [0.592, 4.798, 11.97], [7.765, 7.026, 11.521]], "Te": [[10.444, 0.141, 11.513], [11.25, 6.282, 2.527], [1.332, 12.595, 3.648], [3.67, 5.372, 1.369], [2.582, 9.668, 0.599], [9.37, 7.744, 8.765], [11.806, 13.199, 2.731], [2.541, 8.791, 8.572], [3.152, 1.205, 3.263], [6.245, 5.984, 13.774], [4.201, 6.056, 5.763], [2.546, 6.756, 12.746], [12.493, 9.616, 4.028], [11.754, 1.58, 7.152], [13.544, 8.207, 0.349], [11.765, 5.976, 6.434], [15.094, 3.194, 2.031], [14.649, 8.353, 6.14], [8.506, 12.095, 15.074], [9.117, 1.796, 8.414], [7.643, 4.823, 7.391], [14.199, 2.193, 10.669], [7.011, 4.481, 2.756], [8.295, 11.808, 4.78], [10.466, 10.56, 2.23], [14.15, 13.237, 11.873], [10.878, 2.511, 3.413], [5.276, 1.339, 14.783], [5.273, 7.125, 10.033], [13.166, 1.017, 14.894], [13.344, 5.352, 13.395], [10.217, 7.868, 13.509], [8.27, 7.905, 4.641], [4.246, 1.423, 7.322], [6.638, 13.438, 12.141], [0.076, 3.419, 6.447], [3.393, 10.933, 11.829], [1.772, 3.012, 14.262], [14.479, 6.334, 9.647], [13.52, 10.206, 8.066], [14.721, 9.215, 12.031], [2.815, 0.442, 11.258], [0.032, 14.273, 7.907], [10.473, 4.467, 10.287], [5.223, 13.635, 4.753], [6.589, 2.177, 10.25], [11.099, 11.397, 10.695], [9.518, 3.656, 14.474], [0.353, 6.669, 3.703], [7.446, 9.806, 12.021], [11.183, 13.386, 6.952], [3.267, 12.687, 8.057], [2.982, 4.422, 9.536], [13.798, 12.265, 0.937], [13.602, 0.227, 4.197], [7.005, 9.007, 1.292], [2.242, 14.058, 14.686], [3.803, 9.451, 4.789], [7.844, 1.168, 5.978], [0.717, 11.859, 13.696], [7.407, 0.034, 2.413], [7.542, 13.47, 8.328]]}}, "structure_as_vasp_had_left_it": {"cubic_cell_side_angstrom": 15.154, "positions_angstrom": {"Sb": [[11.646, 3.797, 1.105], [14.947, 9.724, 2.343], [8.874, 10.622, 8.995], [9.136, 14.748, 0.172], [11.68, 3.035, 12.414], [10.421, 10.716, 6.451], [1.177, 5.822, 7.635], [6.725, 7.397, 7.147], [12.349, 8.926, 10.323], [5.912, 3.58, 5.348], [5.689, 12.424, 14.67], [12.003, 10.121, 14.68], [2.078, 4.182, 3.619], [3.972, 11.543, 3.111], [12.688, 4.127, 8.415], [5.736, 6.944, 3.16], [0.306, 0.676, 13.074], [8.546, 6.552, 0.156], [13.769, 13.146, 5.655], [1.675, 6.757, 0.313], [4.165, 2.765, 12.455], [5.178, 9.858, 9.963], [9.396, 14.454, 4.332], [5.918, 11.853, 6.949], [1.686, 1.908, 8.851], [1.743, 10.559, 6.483], [5.298, 9.406, 14.213], [12.851, 14.968, 9.557], [2.803, 14.62, 5.826], [0.608, 0.386, 2.259], [9.506, 5.131, 4.49], [0.985, 10.79, 10.27], [7.566, 0.762, 13.134], [11.779, 13.924, 13.531], [5.372, 15.046, 9.595], [13.372, 4.851, 4.318], [0.447, 4.794, 11.976], [7.772, 7.027, 11.439]], "Te": [[10.384, 0.107, 11.485], [11.237, 6.335, 2.472], [1.425, 12.487, 3.712], [3.723, 5.022, 1.335], [2.81, 9.3, 0.858], [9.246, 7.724, 8.689], [11.665, 13.1, 2.519], [2.399, 8.825, 8.722], [3.141, 1.229, 3.284], [6.245, 5.994, 13.742], [4.185, 5.86, 5.669], [2.407, 6.739, 12.751], [12.629, 9.636, 4.09], [11.725, 1.634, 7.011], [13.671, 8.053, 0.44], [11.755, 6.113, 6.418], [15.019, 3.222, 2.005], [14.657, 8.566, 6.19], [8.444, 12.035, 15.007], [9.244, 1.867, 8.304], [7.68, 4.717, 7.304], [14.153, 2.199, 10.599], [7.116, 4.446, 2.698], [8.348, 11.784, 4.689], [10.623, 10.525, 2.117], [14.029, 13.286, 11.71], [10.865, 2.576, 3.516], [5.274, 1.443, 14.689], [5.232, 7.015, 10.032], [13.11, 0.953, 14.821], [13.144, 5.369, 13.351], [10.196, 8.001, 13.47], [8.131, 7.932, 4.622], [4.19, 1.558, 7.295], [6.502, 13.416, 12.063], [0.006, 3.467, 6.439], [3.333, 10.839, 11.936], [1.651, 2.997, 14.135], [14.337, 6.358, 9.644], [13.48, 10.346, 8.127], [14.525, 9.301, 12.122], [2.817, 0.516, 11.183], [0.052, 14.113, 7.929], [10.383, 4.395, 10.225], [5.304, 13.666, 4.752], [6.475, 2.377, 10.377], [11.03, 11.468, 10.673], [9.466, 3.566, 14.391], [0.414, 6.714, 3.773], [7.387, 9.802, 11.935], [11.204, 13.43, 6.894], [3.436, 12.747, 8.159], [2.809, 4.423, 9.561], [14.039, 12.143, 0.879], [13.699, 0.47, 4.294], [7.083, 8.945, 1.278], [2.35, 14.218, 14.659], [3.934, 9.454, 5.057], [7.718, 0.952, 6.04], [1.083, 11.861, 14.074], [7.441, 0.055, 2.351], [7.672, 13.518, 8.439]]}}, "notes_on_the_results": {"why_null": "Values of youngs_modulus_gpa, bulk_modulus_gpa and shear_modulus_gpa that aren't known to be sound are left out."}, "run_times": ["melt and quench on a learned NEP in LAMMPS, and an anneal on PET-MAD-S 1.6, 6 runs (100 atoms): 1,080 to 1,484 s each on 4 vCPUs (AMD EPYC).", "r²SCAN+rVV10 relaxation in our DFT code, 6 runs (100 atoms): 69 to 336 s each on 8 vCPUs (AMD EPYC, Intel Xeon).", "r²SCAN optical spectrum and HSE06 levels in our DFT code, 6 runs (100 atoms): 127 to 329 s each on 16 vCPUs (AMD EPYC, Intel Xeon)."]}